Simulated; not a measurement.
{"formula": "Ca2AgN", "space_group": "Cmcm", "property": "relaxed structure and formation energy", "method": {"name": "r²SCAN", "program": "dft", "known_error": "On compounds other than oxides and halides in our tests, it missed measured formation enthalpies by 0.06 eV per atom and volumes by 1.6% on average. Its competing phases and elements may have used any of our builds. Put on one zero, their energies agreed within 0.13 meV per atom in nine of ten, but about one magnetic run in fifty ended in another state."}, "notes": ["A learned potential took the relaxation's first steps, and DFT finished it. No distortion of lower symmetry was looked for, except any that an order of spins or orbitals brings, so the crystal may be unstable against one.", "The hull is built from a list of measured and predicted phases of these elements, in the same method. Most of those were relaxed by a learned potential and then loosely by DFT, which in a few left the potential's cell as it was.", "In our tests the cohesive energies of 22 transition metals missed by 0.4 eV per atom on average, and a compound carries its elements' errors in proportion.", "The states at the Fermi level are averaged over about 0.1 eV.", "A label such as Ca1 counts that element's sites, in the structure's order.", "The formation energy is relative to fcc Ca, fcc Ag and N₂ molecules.", "Our list of phases has no other structure of this formula, so none was compared."], "caution": "Some of these results are doubtful; see the notes after them.", "structure": {"cell": {"a": 3.546, "b": 18.477, "c": 4.926}, "sites": [["Ca", "4c", 0, 0.108, 0.25], ["Ca", "4c", 0, 0.2831, 0.25], ["Ag", "4c", 0, 0.4626, 0.25], ["N", "4c", 0, 0.6939, 0.25]], "relaxed_in": "r²SCAN", "before_relaxation": {"source": "a calculated one from the Open Quantum Materials Database", "space_group": "Cmcm", "cell": {"a": 3.537, "b": 18.586, "c": 4.964}, "sites": [["Ca", "4c", 0, 0.1088, 0.25], ["Ca", "4c", 0, 0.283, 0.25], ["Ag", "4c", 0, 0.4615, 0.25], ["N", "4c", 0, 0.6945, 0.25]]}}, "values": {"formation_energy_eV_per_atom": -0.707, "energy_above_hull_meV_per_atom": 0, "cohesive_energy_eV_per_atom": 3.66, "band_gap_eV": 0.0, "states_at_fermi_level_per_eV_per_atom": 0.12, "unenhanced_sommerfeld_coefficient_mJ_per_K2_per_mol_of_atoms": 0.28, "density_g_per_cm3": 4.16, "volume_Å3_per_atom": 20.17, "magnetic_order": "none", "dimensions_of_bonding": 3, "is_polar": false, "nearest_neighbours_Å": {"Ca–N": 2.38, "Ag–Ag": 2.83}, "neighbours": {"Ca1": "2 N at 2.38 Å (96° apart), 6 Ag (2 at 3.22 and 4 at 3.30 Å) and 1 Ca at 3.24 Å", "Ca2": "4 N (2 at 2.42 and 2 at 2.50 Å), 5 Ca (1 at 3.24 and 4 at 3.27 Å) and 1 Ag at 3.32 Å", "Ag": "4 Ag (2 at 2.83 and 2 at 3.55 Å, the nearest two 121° apart) and 7 Ca (2 at 3.22, 4 at 3.30 and 1 at 3.32 Å)", "N": "6 Ca (2 at 2.38, 2 at 2.42 and 2 at 2.50 Å) [NCa₆ octahedron, angles 83 to 97°]"}, "lowest_mixture_of_other_formulas": [{"formula": "Ca6Ag16N", "space_group": "Im-3m", "share_of_atoms": 0.359, "formation_energy_eV_per_atom": -0.31, "structure_is_from": "the Materials Project"}, {"formula": "Ca2N", "space_group": "R-3m", "share_of_atoms": 0.328, "formation_energy_eV_per_atom": -0.897, "structure_is_from": "the Materials Project"}, {"formula": "Ca3N2", "space_group": "Ia-3", "share_of_atoms": 0.312, "formation_energy_eV_per_atom": -0.953, "structure_is_from": "the Materials Project"}], "energy_above_that_mixture_meV_per_atom": -4}, "notes_on_the_results": {"notes": ["Through its 2 N, Ca1 shares an edge with 1 Ca, and corners with 8 Ca (Ca–N–Ca 96 to 179°). Through its 4 N, Ca2 shares edges with 5 Ca, and corners with 10 Ca (Ca–N–Ca 94 to 179°). That count leaves out Ag.", "The relaxed crystal is itself among the listed phases, one built by analogy with a form of Ca₂AuN.", "No moments survive from a start with parallel spins.", "It has no gap, as the valence and conduction bands overlap, by at least 0.23 eV.", "Its bands, in r²SCAN, touch or overlap only slightly, and that functional can close a real gap."]}, "run_times": {"relaxation_and_ground_state": ["The learned potential PET-MAD, first guess at the structure, which DFT may not use (8 atoms): 12 s on 4 vCPUs (AMD EPYC).", "r²SCAN single point, 4 runs (8 atoms): from 11 s (200 k-points, light settings) to 19 s (560 k-points) on 4 vCPUs (AMD EPYC), summing to 58 s.", "r²SCAN relaxation (8 atoms, 288 k-points, 6 steps): 11 s on 16 vCPUs (AMD EPYC).", "r²SCAN single point with band energies, 2 runs (8 atoms, 336 k-points): 9 s (bands at 239 k-points) and 14 s (bands at 763 k-points) on 16 vCPUs (AMD EPYC).", "r²SCAN single point with band energies, 2 runs (8 atoms, 336 k-points): 20 s (bands at 62 k-points) and 20 s (bands at 60 k-points) on 4 vCPUs (AMD EPYC).", "Together these used 16 vCPU-minutes."]}}